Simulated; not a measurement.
{"formula": "Y4GaAsSe2", "space_group": "P2/m", "property": "orbital make-up of the electronic states", "method": {"name": "r²SCAN, with Löwdin's projections of the states", "program": "our DFT code", "known_error": "In our tests on 61 crystals, our DFT code and VASP agreed within 0.05 eV on a centre and 1 point on a share nine times in ten, but another choice of orbitals often changes a share by 10 to 60% of itself, and typically moves a centre by 0.1 eV, or by 0.3 for an early metal's d and 0.7 for a metal's p."}, "notes": ["Our DFT code projects the states on free atoms' orbitals, made orthogonal by Löwdin's method, and our own script averages over energy, so counts and shares are approximate.", "A shell's centre is the mean energy of the middle 80% of its filled states, over all its element's atoms, and its marks are the means around their 10% and 90% points. Its count includes its share of the bonds, so a formally empty shell has one too.", "Energies are from the Fermi level, and states are counted down to −17 eV. A shell may have gaps between its marks, so its centre is a mean and needn't be a level. Weight in a distant band can pull a mark far out, and the centre too.", "Densities of states are of both spins, and are converged to about 5%, except beside narrow peaks and in dips. Those at the Fermi level are averaged over about 0.1 eV, so beside a steep edge they take in its tail.", "The rest of the states lies in shells that aren't named, such as most elements' outer s, or in no orbital, as between the atoms. Most metals' empty p shells aren't projected on, so their neighbours' counts and shares take in part of that weight.", "The d shell of Y is wide enough to take in part of the neighbours' states, so its weight in the filled states and at the Fermi level can be too high.", "These states are calculated without spin–orbit coupling, which would split Se 4p."], "values": {"filled_shells": {"Y 4d": {"electrons_per_atom": 2.0, "centre_eV": null, "lower_mark_eV": null, "upper_mark_eV": -0.5}, "Ga 4s": {"electrons_per_atom": 1.2, "centre_eV": -5.94, "lower_mark_eV": -6.6, "upper_mark_eV": -4.4}, "Ga 4p": {"electrons_per_atom": 2.5, "centre_eV": -1.04, "lower_mark_eV": -3.4, "upper_mark_eV": -0.4}, "As 4s": {"electrons_per_atom": 1.5, "centre_eV": -11.04, "lower_mark_eV": -11.2, "upper_mark_eV": -10.5}, "As 4p": {"electrons_per_atom": 4.0, "centre_eV": -2.9, "lower_mark_eV": -4.1, "upper_mark_eV": -2.0}, "Se 4p": {"electrons_per_atom": 4.7, "centre_eV": -4.42, "lower_mark_eV": -5.4, "upper_mark_eV": -3.3}}, "states_at_the_fermi_level_per_eV_per_atom": 0.2, "mean_states_per_eV_per_atom_in_ranges_from_the_fermi_level": {"−1.5 to 0 eV": 0.48, "−0.3 to 0 eV": 0.24, "0 to 0.3 eV": 0.2, "0 to 1.5 eV": 0.35}, "shares_at_the_fermi_level_percent": {"Y 4d": 68, "Ga 4p": 20, "Se 4p": 5, "As 4p": 3, "the rest": 3}, "states_at_the_fermi_level_per_eV_per_atom_of_its_element": {"Y 4d": 0.28, "Ga 4s": 0.002, "Ga 4p": 0.33, "As 4s": 0.001, "As 4p": 0.051, "Se 4p": 0.041}}, "structure": {"cell": {"a": 7.19, "b": 4.043, "c": 7.213, "beta": 108.79}, "sites": [["Y", "2m", 0.251, 0, 0.7644], ["Y", "2n", 0.2476, 0.5, 0.242], ["Ga", "1a", 0, 0, 0], ["As", "1e", 0.5, 0.5, 0], ["Se", "1f", 0, 0.5, 0.5], ["Se", "1g", 0.5, 0, 0.5]], "relaxed_in": "r²SCAN", "starting_structure": "a calculated one from the Alexandria database"}, "ground_state": {"method": "r²SCAN", "program": "our DFT code", "energy_above_hull_meV_per_atom": 33, "magnetic_order": "none"}, "notes_on_the_results": {"notes": ["Part of Y 4d lies far down, among the s bands, which pull its lower mark down to −8.5 eV, and can pull its centre too, which comes out at −2.85 eV, so neither is given as a value.", "Within 1.5 eV of the Fermi level the density of states, per eV and atom and averaged over about 0.1 eV, is highest (0.75) at −0.80 eV. It stays above half of that from −1.28 to −0.38 eV. Within 1.5 eV of the Fermi level it is lowest (0.14) at the lower end of that range."]}, "run_times": {"this_property": ["Our DFT code, r²SCAN single point with density of states (8 atoms, 225 k-points, 1,600-point k-mesh for the density of states): 28 s on 16 vCPUs (AMD EPYC)."]}}